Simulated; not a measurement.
{"formula": "CaZrS3", "space_group": "Pnma", "property": "spin–orbit splittings at the band edges", "method": {"name": "r²SCAN with spin–orbit coupling", "program": "dft", "known_error": "In our tests on 11 semiconductors with no atom heavier than tellurium, r²SCAN's split-off energies were typically 5% under the measured ones (in Carrier and Wei, arXiv:cond-mat/0403409), while its gaps are usually too narrow, and its spin splittings have had only one test against measurement (Sakano et al., arXiv:1205.3005)."}, "notes": ["The bands, and so the gap, were made self-consistent with spin–orbit coupling, with no atom moved.", "The crystal has an inversion, which with time reversal keeps every level twofold, so no band's spins are split.", "Coordinates of k are in the reciprocal axes of the conventional cell.", "The remaining notes are on the crystal's structure and ground state.", "A crystal with this formula and space group has been made, but this one began from another, predicted structure, and needn't have the same arrangement of atoms.", "The gap in r²SCAN is typically 20 to 30% too narrow, by our tests."], "values": {"r²SCAN_gap_without_the_coupling_eV": 1.54, "r²SCAN_gap_with_the_coupling_eV": 1.52, "valence_top_at": "Γ", "conduction_bottom_at": "near k = (0.37, 0, 0)", "valence_spin_splitting_meV": 0, "valence_spin_splitting_coefficient_α_eV_Å": 0, "conduction_spin_splitting_meV": 0, "conduction_spin_splitting_coefficient_α_eV_Å": 0}, "structure": {"cell": {"a": 7.172, "b": 3.853, "c": 15.087}, "sites": [["Ca", "4c", 0.1246, 0.25, 0.2066], ["Zr", "4c", 0.2582, 0.25, 0.9553], ["S", "4c", 0.0147, 0.25, 0.4074], ["S", "4c", 0.1686, 0.25, 0.7924], ["S", "4c", 0.3747, 0.25, 0.556]], "relaxed_in": "r²SCAN", "starting_structure": "a calculated one from the Alexandria database"}, "ground_state": {"method": "r²SCAN", "program": "dft", "energy_above_hull_meV_per_atom": 41, "magnetic_order": "none"}, "notes_on_the_results": {"notes": ["Without the coupling, neither edge is a threefold level that lies clear of the other bands, so no split-off energy is given.", "The remaining notes are on the crystal's structure and ground state.", "Another structure of this formula, one from the Materials Project in space group Pnma too but with its atoms arranged differently, lies 13 meV per atom below the crystal."]}, "run_times": {"this_property": ["r²SCAN+SOC single point with band energies (20 atoms, 24 k-points, with a search for the band edges over many further k-points): 26 s on 16 vCPUs (AMD EPYC)."]}}